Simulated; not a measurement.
{"formula": "Cs3TlU2Se6", "space_group": "C2/m", "property": "magnetic ground state among collinear orders", "method": {"name": "r²SCAN+rVV10", "program": "dft", "known_error": "On compounds of Ce, Yb and the actinides in our tests, it told rightly whether a magnet has a net moment or is an antiferromagnet in 29 of 41, and gave moments to 30 of 43 that have no magnetic order. Its competing phases and elements may have used any of our builds. Put on one zero, their energies agreed within 0.13 meV per atom in nine of ten, but about one magnetic run in fifty ended in another state."}, "notes": ["The moments are spins alone, and a site's is that within a sphere whose radius is about 0.4 of its atom's shortest bond.", "A label such as Se1 counts that element's sites, in the structure's order.", "The values with spin–orbit coupling rest on a further run, with no atom moved and the spins started along c. All the others leave it out. A small change in an actinide's spin doesn't show that the coupling matters little.", "A partly filled 5f shell has several states in r²SCAN, and a calculation can end in one that is up to 0.1 eV per atom above the lowest, with another gap and another ranking of the magnetic orders.", "The moments on uranium are the spins alone, without the orbital moment, which opposes the spin and is usually as large or larger. The real moments on uranium, and their order, may be quite different, or they may vanish.", "r²SCAN puts the filled 5f levels of uranium too high and the empty ones too low, so the real gap may be much wider than r²SCAN's.", "With spin–orbit coupling a gap in r²SCAN+rVV10 is usually too narrow, so it needn't be nearer the real one than the gap without."], "caution": "Some of these results are doubtful; see the notes after them.", "values": {"magnetic_order": "antiferromagnetic", "kind_of_order_is_decided_in_this_method": true, "net_moment_μB_per_formula_unit": 0.0, "site_moments_μB": {"U": [1.98, -1.98], "Se1": [0.05, -0.05], "Se2": [0.06, -0.06], "Se3": [0.07, -0.07]}, "with_spin_orbit": {"sizes_of_spin_moments_μB": {"U": 1.83}}, "without_it_on_the_same_k_points": {"sizes_of_spin_moments_μB": {"U": 1.98}}}, "structure": {"cell": {"a": 20.536, "b": 4.353, "c": 9.756, "beta": 107.51}, "sites": [["Cs", "2a", 0, 0, 0], ["Cs", "4i", 0.3503, 0, 0.6637], ["Tl", "2c", 0, 0, 0.5], ["U", "4i", 0.3287, 0, 0.1658], ["Se", "4i", 0.1731, 0, 0.6442], ["Se", "4i", 0.1814, 0, 0.0476], ["Se", "4i", 0.4656, 0, 0.2455]], "relaxed_in": "r²SCAN+rVV10", "starting_structure": "a calculated one from the Alexandria database"}, "ground_state": {"method": "r²SCAN+rVV10", "program": "dft", "energy_above_hull_meV_per_atom": 0}, "notes_on_the_results": {"notes": ["By their coarse meshes of k-points, the list's energies can be several meV off.", "Spins are parallel out to 7.57 Å, and opposed in all of the U–U pairs at 8.03 Å and in none at 8.39 Å. The spins form (100) layers 3.1 to 6.7 Å apart, two up and two down.", "This is the lowest state found from 11 collinear starts. The list's distances and energies, per U, are from rougher runs with fewer k-points, on the structure relaxed from parallel spins. With the two compared states relaxed and with the full k-points, this state lies 19.4 meV per U below parallel spins. The list leaves out further states, from −14.4 up. In the list, the state at 0 is a metal.", "The ground state's band edges weren't searched for again with spin–orbit coupling, so its gap with that may be too wide."]}}